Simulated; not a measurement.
{"formula": "Rh2AuSn", "space_group": "Fm-3m", "property": "orbital make-up of the electronic states", "method": {"name": "r²SCAN, with Löwdin's projections of the states", "program": "our DFT code", "known_error": "In our tests on 61 crystals, our DFT code and VASP agreed within 0.05 eV on a centre and 1 point on a share nine times in ten, but another choice of orbitals often changes a share by 10 to 60% of itself, and typically moves a centre by 0.1 eV, or by 0.3 for an early metal's d and 0.7 for a metal's p."}, "notes": ["Our DFT code projects the states on free atoms' orbitals, made orthogonal by Löwdin's method, and our own script averages over energy, so counts and shares are approximate.", "A shell's centre is the mean energy of the middle 80% of its filled states, over all its element's atoms, and its marks are the means around their 10% and 90% points. Its count includes its share of the bonds, so a formally empty shell has one too.", "Energies are from the Fermi level, and states are counted down to −12 eV, or −17 for Sn 5s and Sn 5p. A shell may have gaps between its marks, so its centre is a mean and needn't be a level. Weight in a distant band can pull a mark far out, and the centre too.", "Densities of states are of both spins, and are converged to about 5%, except beside narrow peaks and in dips. Those at the Fermi level are averaged over about 0.1 eV, so beside a steep edge they take in its tail.", "The rest of the states lies in shells that aren't named, such as most elements' outer s, or in no orbital, as between the atoms. Most metals' empty p shells aren't projected on, so their neighbours' counts and shares take in part of that weight.", "These states are calculated without spin–orbit coupling, which would split Au 5d and Sn 5p."], "values": {"filled_shells": {"Rh 4d": {"electrons_per_atom": 8.5, "centre_eV": -2.1, "lower_mark_eV": -5.1, "upper_mark_eV": -0.5}, "Au 5d": {"electrons_per_atom": 9.7, "centre_eV": -4.45, "lower_mark_eV": -5.7, "upper_mark_eV": -1.5}, "Sn 5s": {"electrons_per_atom": 1.3, "centre_eV": -8.26, "lower_mark_eV": -9.6, "upper_mark_eV": -3.3}, "Sn 5p": {"electrons_per_atom": 2.6, "centre_eV": -4.18, "lower_mark_eV": -6.4, "upper_mark_eV": -1.7}}, "states_at_the_fermi_level_per_eV_per_atom": 0.31, "mean_states_per_eV_per_atom_in_ranges_from_the_fermi_level": {"−1.5 to 0 eV": 1.17, "−0.3 to 0 eV": 0.75, "0 to 0.3 eV": 0.2, "0 to 1.5 eV": 0.4}, "shares_at_the_fermi_level_percent": {"Rh 4d": 77, "Au 5d": 8, "Sn 5p": 7, "Sn 5s": 1, "the rest": 7}, "states_at_the_fermi_level_per_eV_per_atom_of_its_element": {"Rh 4d": 0.48, "Au 5d": 0.1, "Sn 5s": 0.015, "Sn 5p": 0.092}}, "structure": {"cell": {"a": 6.357}, "sites": [["Rh", "8c", 0.25, 0.25, 0.25], ["Au", "4a", 0, 0, 0], ["Sn", "4b", 0.5, 0.5, 0.5]], "relaxed_in": "r²SCAN", "starting_structure": "a calculated one from the Alexandria database"}, "ground_state": {"method": "r²SCAN", "program": "our DFT code", "energy_above_hull_meV_per_atom": 38, "magnetic_order": "none"}, "notes_on_the_results": {"notes": ["Within 1.5 eV of the Fermi level the density of states, per eV and atom and averaged over about 0.1 eV, is highest (1.73) at −0.40 eV. It stays above half of that from −0.97 to −0.18 eV. Within 1.5 eV of the Fermi level it is lowest (0.20) at +0.20 eV."]}, "run_times": {"this_property": ["Our DFT code, r²SCAN single point with density of states (4 atoms, 10×10×10 k-mesh, 18×18×18 k-mesh for the density of states): 12 s on 4 vCPUs (AMD EPYC)."]}}